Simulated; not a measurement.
{"material": "amorphous Si₇₉La₁₁Al₁₀ oxynitride with 55% N", "family": "silicate glasses and oxynitrides", "design": {"base": "Si", "second": "Al", "second_percent": 10, "third": "La", "third_percent": 11, "fourth": null, "fourth_percent": 0, "nitrogen": 55}, "nominal_atomic_percent": {"Al": 4.02, "La": 4.42, "N": 32.88, "O": 26.9, "Si": 31.77}, "method": "The learned potential PET-MAD-S 1.6 cooled 6 melts of about 98 atoms (starting temperature 3400 to 4000 K) at 75 to 88 K/ps, with its pressure corrected to DFT's, to 45% of their starting temperature, and then to 300 K in a few ps. r²SCAN+rVV10 then relaxed each glass's atoms and volume at 0 K. Springs kept the hot anions from pairing. So fast a quench leaves more disorder than a real glass has, and the composition may really crystallise or unmix. VASP then calculated the cells in r²SCAN+rVV10 at one k-point, without spin. A cell counts as relaxed if no force is over 0.15 eV/Å. A learned potential proposes how the ions follow a strain or a field, and directions in which it slides are pinned. That can leave one cell's modulus a fifth too high. The moduli are Voigt's averages, an upper bound. Neighbours are counted within 1.32 times the cation's usual distance to its three nearest anions, and their means are over the cations. The mean bond length averages each kind of bond's median. The formation energy is from the elements' crystals and molecules, whose runs had their own cutoff and k-meshes, with no correction. ε∞ and the Born charges are plain r²SCAN's. The spectrum is VASP's r²SCAN+U, with a U of 3 eV on La's 4f shell, in Dudarev's form. It is of independent electrons on a 2×2×2 mesh, with the empty bands raised by HSE06's shift from r²SCAN+U's levels. Tauc's line is fitted where α is 30,000 to 200,000 per cm, and no gap is given where it ends well below the cells' lowest transitions. The index is at 633 nm, from ε∞ in a finite field, with that spectrum's dispersion.", "check_against_measurements": {"summary": "Against measurements on dense films and bulk glasses of oxides and oxynitrides, this method's mean error, and its root-mean-square error in a change, were: density 1% low and 5% (45 cases); Young's modulus 18% low and 21% (29 cases); index 1% high and 3% (34 cases); dielectric constant κ 3% low and 37% (76 cases); Tauc gap 13% low and 23% (31 cases, and 1 with no value). Over amorphous materials of all sorts, they were 1% high and 2% for 50 bond lengths, and 1% high and 13% for 53 coordination numbers. No formation energy or thermal conductivity was compared. Those cases had no U on La, so the Tauc gap and the index with it haven't been compared with measurements.", "properties": {"density": {"bar": "met", "least_change_taken_as_resolved": "12%"}, "Young's modulus": {"bar": "missed, with an error in a change of 21% (23% among films), against a bar of 11% and 64% for predicting no change", "least_change_taken_as_resolved": "26%"}, "refractive index": {"bar": "missed, with an error in a change of 4.1% among films, against a bar of 3.5% and 19% for predicting no change", "least_change_taken_as_resolved": "7%"}, "dielectric constant κ": {"bar": "missed, with an error in a change of 37% (45% among films), against a bar of 15% and 90% for predicting no change", "least_change_taken_as_resolved": "45%"}, "Tauc gap": {"bar": "missed, with an error in a change of 23%, against a bar of 9% and 39% for predicting no change", "least_change_taken_as_resolved": "26%"}, "mean bond length": {"bar": "missed, with an error in a change of 2.7% among films, against a bar of 2% and 22% for predicting no change", "least_change_taken_as_resolved": "4%"}, "mean coordination number": {"bar": "missed, with an error in a change of 13% (15% among films), against a bar of 10% and 69% for predicting no change", "least_change_taken_as_resolved": "17%"}}}, "density_g_per_cm3": {"mean": 3.394, "standard_error": 0.023, "cells": 6}, "youngs_modulus_gpa": {"mean": 155.44, "standard_error": 2.482, "cells": 6}, "refractive_index": {"mean": 1.886, "standard_error": 0.005, "cells": 4}, "static_dielectric_constant": {"mean": 9.583, "standard_error": 0.35, "cells": 4}, "tauc_gap_ev": {"mean": 4.811, "standard_error": 0.067, "cells": 4}, "mean_coordination": {"mean": 4.338, "standard_error": 0.022, "cells": 6}, "mean_bond_length_angstrom": {"mean": 1.865, "standard_error": 0.006, "cells": 6}, "formation_energy_ev_per_atom": {"mean": -1.978, "standard_error": 0.009, "cells": 6}, "reuss_lower_bound_on_youngs_modulus_gpa": 145.305, "neighbours": {"Al": {"N": {"number": 2.917, "median_distance_angstrom": 1.884}, "O": {"number": 1.167, "median_distance_angstrom": 1.771}}, "La": {"N": {"number": 3.077, "median_distance_angstrom": 2.552}, "O": {"number": 3.731, "median_distance_angstrom": 2.601}}, "N": {"Al": {"number": 0.361, "median_distance_angstrom": 1.884}, "La": {"number": 0.412, "median_distance_angstrom": 2.552}, "Si": {"number": 2.459, "median_distance_angstrom": 1.728}}, "O": {"Al": {"number": 0.177, "median_distance_angstrom": 1.771}, "La": {"number": 0.614, "median_distance_angstrom": 2.601}, "Si": {"number": 1.747, "median_distance_angstrom": 1.649}}, "Si": {"N": {"number": 2.551, "median_distance_angstrom": 1.728}, "O": {"number": 1.476, "median_distance_angstrom": 1.649}}}, "spectrum": {"note": "Near and below the gap it includes the defect states that so fast a quench leaves.", "photon_energy_ev": [3.8, 4.3, 4.8, 5.3, 5.8, 6.3, 6.8, 7.3, 7.8], "epsilon_2": [0.0, 0.001, 0.025, 0.153, 0.427, 0.824, 1.339, 1.844, 2.398]}, "notes_on_the_results": {"remarks": ["HSE06's highest filled and lowest empty levels at Γ, which may be a defect's, lie 4.41, 4.62, 4.39, 4.31 eV apart in the cells. It puts the six levels on each side of the gap 0.98 eV further apart, on average, than r²SCAN+U does.", "Tauc's line is fitted to the cells' mean r²SCAN+U spectrum of independent electrons, raised by that much, where α is 30,000 to 200,000 cm⁻¹. α first reaches 10,000 cm⁻¹ at 5.10 eV and 100,000 cm⁻¹ at 6.20 eV.", "The cells' own indices are 1.872, 1.891, 1.887, 1.895, and those cells' mean density is 3.399 g/cm³."]}, "run_times": ["melt and quench on the learned potential PET-MAD-S 1.6 (with VASP's single points, to correct its pressure), 6 runs (97 to 102 atoms): 2,777 to 3,443 s each on 4 vCPUs (Intel Xeon).", "r²SCAN+rVV10 relaxation in VASP, 6 runs (97 to 102 atoms): 257 to 585 s each on 16 vCPUs (AMD EPYC, Intel Xeon).", "r²SCAN response to a field in VASP, 4 runs (97 to 102 atoms): 918 to 1,792 s each on 16 vCPUs (AMD EPYC, Intel Xeon).", "r²SCAN+rVV10 force constants in VASP, 4 runs (97 to 102 atoms): 399 to 757 s each on 16 vCPUs (AMD EPYC, Intel Xeon).", "r²SCAN+rVV10 elastic constants in VASP, 6 runs (97 to 102 atoms): 626 to 966 s each on 16 vCPUs (AMD EPYC, Intel Xeon).", "HSE06 levels in VASP, 4 runs (97 to 102 atoms): 118 to 230 s each on 16 vCPUs (AMD EPYC, Intel Xeon).", "r²SCAN+U levels in VASP, 4 runs (97 to 102 atoms): 114 to 208 s each on 4 vCPUs (AMD EPYC).", "r²SCAN+U optical spectrum in VASP, 4 runs (97 to 102 atoms): 513 to 821 s each on 16 vCPUs (AMD EPYC, Intel Xeon)."]}